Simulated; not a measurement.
{"formula": "Y4CuBi", "space_group": "P2_1/m", "property": "Bader charges", "method": {"name": "r²SCAN, with Bader's analysis of the density", "program": "our DFT code", "known_error": "In our tests on over 100 crystals, our DFT code's and VASP's mean charges of an element differed by 0.01 e in the median, and by about 0.3 e at most, in perchlorates, where our DFT code's match a calculation with all the electrons."}, "notes": ["Sites are numbered by element in the order of the structure's list, and are given only where an element's atoms differ by 0.05 e or more.", "A Bader charge is not an oxidation state: in a salt it's usually smaller, and in an alloy it also counts how the atoms share the space.", "Our own script averages the atoms' charges, and gives any maximum of the density on a bond between two like atoms of a non-metal or metalloid to those atoms.", "Electrons between the atoms, as in an electride, count as an atom's unless the density has a maximum there.", "The values leave out spin–orbit coupling."], "caution": "The crystal's structure or ground state is in some doubt; see the notes after the results.", "structure": {"cell": {"a": 6.285, "b": 6.698, "c": 8.6, "beta": 109.6}, "sites": [["Y", "2e", 0.0629, 0.25, 0.4142], ["Y", "2e", 0.1034, 0.25, 0.8787], ["Y", "4f", 0.492, 0.0009, 0.2912], ["Cu", "2e", 0.7428, 0.25, 0.5646], ["Bi", "2e", 0.7129, 0.25, 0.0479]], "relaxed_in": "r²SCAN", "starting_structure": "a calculated one from the Alexandria database"}, "values": {"mean_charges_e": {"Y": 1.13, "Cu": -2.51, "Bi": -2.0}, "charges_of_unlike_sites_e": {"Y1": 1.32, "Y2": 1.38, "Y3": 0.91}, "mean_basin_volumes_Å3": {"Y": 22.5, "Cu": 34.3, "Bi": 46.3}}, "ground_state": {"method": "r²SCAN", "program": "our DFT code", "energy_above_hull_meV_per_atom": 63, "magnetic_order": "ferromagnetic", "kind_of_order_is_decided_in_this_method": false}, "notes_on_the_results": {"notes": ["The remaining notes are on the crystal's structure and ground state.", "The magnetic order is undecided, since the lowest states are too close to rank with confidence. DFT often gives a metal weak moments that the real one lacks, so this one's may not be real."]}, "run_times": {"this_property": ["Our DFT code, r²SCAN single point with Bader charges (12 atoms, 288 k-points, spin-polarised): 2.0 min on 16 vCPUs (AMD EPYC)."]}}